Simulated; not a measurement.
{"material": "amorphous BeTiO₃ on GaN", "family": "amorphous insulators on GaN and silicon carbide", "design": {"channel": "GaN", "host": "Ti", "guest": "Be", "share": 0.5, "nitrogen": 0}, "what": "one periodic stack of amorphous BeTiO₃ and GaN(0001), with two interfaces", "formula": "Be25Ga120Ti25H18N120O84", "method": "Quenched from the melt with the learned potential PET-MAD, and partly relaxed in r²SCAN with the channel's inner planes held. The barriers use this stack's line-up, HSE06 edges for the channel, and dielectric-dependent PBE0 edges for the vibrating glass. The channel is two mirrored halves, whose backs are capped with hydrogen and face each other across a gap.", "check_against_measurements": {"summary": "Barriers for holes were compared with 18 photoemission values from three groups, mostly of simple oxides on GaN. A change of insulator within one group's values was 0.63 eV off, against 1.03 eV for predicting no change, but among the metal oxides alone it was hardly better than predicting no change. Barriers for electrons failed the same check (1.6 eV off, no better than no change), and oxynitrides, the interface's own dipole and the other properties are unchecked.", "properties": {"barrier for holes": {"bar": "missed, with an error in a change of 0.63 eV, where 0.5 was allowed and predicting no change gives 1.03", "least_change_taken_as_resolved": "0.65 eV"}}, "failed": {"barrier for electrons": "an error in a change of 1.63 eV, against a bar of 0.50 and 1.60 for predicting no change"}}, "known_limit": "Against 12 measured cases on GaN and SiC, ten of this method's conduction edges were within about 0.8 eV, as often high as low. MgO's was about 3 eV too low, and that of an oxide of Al and Ti 1.5 eV too high. So a change in the barrier for electrons between insulators was no better than predicting none.", "caveats": ["By our own rule, a cell is partly crystallised if its cations' strongest Bragg peak is over half a perfect crystal's. Glassy ones have 0.15 to 0.4 of it, and some lie between.", "The hybrid's gaps of these glasses can miss those of real films by about 2 eV either way. Silica's is 9.9 eV against a measured 8.9 (Afanas'ev and Stesmans, 2000), and MgO's barriers on GaN are 2.3 eV for holes and 0.1 for electrons, against a measured 1.2 and 2.8 (Supardan and colleagues, 2019)."], "against_photoemission": "This very pair wasn't compared. In the check's TiO₂ on GaN, the insulator's conduction edge over the channel's valence edge is 0.53 eV above one group's measured value, and the barrier for holes is 0.34 eV above one group's measured value. This design may miss by another amount.", "quench_ps": 14.7, "partly_crystallised": false, "strongest_bragg_peak_of_the_cations": 0.155, "barriers_ev": {"electrons": 0.924, "holes": 1.121}, "r2scan_gap_at_one_k_point_ev": 2.364, "largest_force_left_ev_angstrom": 0.056, "structure_from_learned_potential": {"lattice_angstrom": [[9.567, 5.524, 0.0], [-9.567, 5.524, 0.0], [0.0, 0.0, 45.244]], "sites_fractional": [["Ga", 0.9976, 0.4993, 0.6215], ["Ga", 0.1631, 0.8394, 0.6232], ["Ga", 0.9962, 0.999, 0.618], ["Ga", 0.1649, 0.3303, 0.6217], ["Ga", 0.3354, 0.6742, 0.621], ["Ga", 0.3344, 0.1662, 0.6177], ["Ga", 0.4931, 0.4966, 0.6211], ["Ga", 0.6686, 0.835, 0.618], ["Ga", 0.5041, 0.0047, 0.6179], ["Ga", 0.6674, 0.3378, 0.6179], ["Ga", 0.8336, 0.6691, 0.6176], ["Ga", 0.8351, 0.1669, 0.6218], ["N", 0.1642, 0.6708, 0.6086], ["N", 0.3325, 0.9973, 0.6058], ["N", 0.1664, 0.1661, 0.6056], ["N", 0.3278, 0.5021, 0.6071], ["N", 0.501, 0.8361, 0.6047], ["N", 0.4988, 0.3351, 0.6048], ["N", 0.6616, 0.6626, 0.6064], ["N", 0.8324, 0.0027, 0.6045], ["N", 0.673, 0.1725, 0.6056], ["N", 0.8351, 0.5027, 0.605], ["N", 0.9995, 0.8349, 0.6047], ["N", 0.0013, 0.3345, 0.6071], ["Ga", 0.1662, 0.6676, 0.5642], ["Ga", 0.3325, 0.9986, 0.5627], ["Ga", 0.1666, 0.167, 0.5625], ["Ga", 0.3322, 0.5002, 0.5635], ["Ga", 0.4997, 0.8333, 0.5623], ["Ga", 0.5, 0.334, 0.5622], ["Ga", 0.6655, 0.6655, 0.5628], ["Ga", 0.8332, 0.0009, 0.5621], ["Ga", 0.6684, 0.1675, 0.5626], ["Ga", 0.8342, 0.5003, 0.5623], ["Ga", 0.0008, 0.8337, 0.5623], ["Ga", 0.0002, 0.3334, 0.5636], ["N", 0.0, 0.5, 0.5486], ["N", 0.1667, 0.8333, 0.5486], ["N", 0.0, 0.0, 0.5486], ["N", 0.1667, 0.3333, 0.5486], ["N", 0.3333, 0.6667, 0.5486], ["N", 0.3333, 0.1667, 0.5486], ["N", 0.5, 0.5, 0.5486], ["N", 0.6667, 0.8333, 0.5486], ["N", 0.5, 0.0, 0.5486], ["N", 0.6667, 0.3333, 0.5486], ["N", 0.8333, 0.6667, 0.5486], ["N", 0.8333, 0.1667, 0.5486], ["Ga", 0.0, 0.5, 0.5053], ["Ga", 0.1667, 0.8333, 0.5053], ["Ga", 0.0, 0.0, 0.5053], ["Ga", 0.1667, 0.3333, 0.5053], ["Ga", 0.3333, 0.6667, 0.5053], ["Ga", 0.3333, 0.1667, 0.5053], ["Ga", 0.5, 0.5, 0.5053], ["Ga", 0.6667, 0.8333, 0.5053], ["Ga", 0.5, 0.0, 0.5053], ["Ga", 0.6667, 0.3333, 0.5053], ["Ga", 0.8333, 0.6667, 0.5053], ["Ga", 0.8333, 0.1667, 0.5053], ["N", 0.1667, 0.6667, 0.4912], ["N", 0.3333, 1.0, 0.4912], ["N", 0.1667, 0.1667, 0.4912], ["N", 0.3333, 0.5, 0.4912], ["N", 0.5, 0.8333, 0.4912], ["N", 0.5, 0.3333, 0.4912], ["N", 0.6667, 0.6667, 0.4912], ["N", 0.8333, 1.0, 0.4912], ["N", 0.6667, 0.1667, 0.4912], ["N", 0.8333, 0.5, 0.4912], ["N", 0.0, 0.8333, 0.4912], ["N", 1.0, 0.3333, 0.4912], ["Ga", 0.1667, 0.6667, 0.4479], ["Ga", 0.3333, 1.0, 0.4479], ["Ga", 0.1667, 0.1667, 0.4479], ["Ga", 0.3333, 0.5, 0.4479], ["Ga", 0.5, 0.8333, 0.4479], ["Ga", 0.5, 0.3333, 0.4479], ["Ga", 0.6667, 0.6667, 0.4479], ["Ga", 0.8333, 1.0, 0.4479], ["Ga", 0.6667, 0.1667, 0.4479], ["Ga", 0.8333, 0.5, 0.4479], ["Ga", 0.0, 0.8333, 0.4479], ["Ga", 1.0, 0.3333, 0.4479], ["N", 0.0, 0.5, 0.4338], ["N", 0.1667, 0.8333, 0.4338], ["N", 0.0, 0.0, 0.4338], ["N", 0.1667, 0.3333, 0.4338], ["N", 0.3333, 0.6667, 0.4338], ["N", 0.3333, 0.1667, 0.4338], ["N", 0.5, 0.5, 0.4338], ["N", 0.6667, 0.8333, 0.4338], ["N", 0.5, 0.0, 0.4338], ["N", 0.6667, 0.3333, 0.4338], ["N", 0.8333, 0.6667, 0.4338], ["N", 0.8333, 0.1667, 0.4338], ["Ga", 0.0, 0.5, 0.3905], ["Ga", 0.1667, 0.8333, 0.3905], ["Ga", 0.0, 0.0, 0.3905], ["Ga", 0.1667, 0.3333, 0.3905], ["Ga", 0.3333, 0.6667, 0.3905], ["Ga", 0.3333, 0.1667, 0.3905], ["Ga", 0.5, 0.5, 0.3905], ["Ga", 0.6667, 0.8333, 0.3905], ["Ga", 0.5, 0.0, 0.3905], ["Ga", 0.6667, 0.3333, 0.3905], ["Ga", 0.8333, 0.6667, 0.3905], ["Ga", 0.8333, 0.1667, 0.3905], ["N", 0.1667, 0.6667, 0.3764], ["N", 0.3333, 1.0, 0.3764], ["N", 0.1667, 0.1667, 0.3764], ["N", 0.3333, 0.5, 0.3764], ["N", 0.5, 0.8333, 0.3764], ["N", 0.5, 0.3333, 0.3764], ["N", 0.6667, 0.6667, 0.3764], ["N", 0.8333, 1.0, 0.3764], ["N", 0.6667, 0.1667, 0.3764], ["N", 0.8333, 0.5, 0.3764], ["N", 0.0, 0.8333, 0.3764], ["N", 1.0, 0.3333, 0.3764], ["H", 0.3333, 1.0, 0.3538], ["H", 0.1667, 0.1667, 0.3538], ["H", 0.3333, 0.5, 0.3538], ["H", 0.5, 0.8333, 0.3538], ["H", 0.6667, 0.6667, 0.3538], ["H", 0.6667, 0.1667, 0.3538], ["H", 0.8333, 0.5, 0.3538], ["H", 0.0, 0.8333, 0.3538], ["H", 1.0, 0.3333, 0.3538], ["Ga", 0.9962, 0.4944, 0.9999], ["Ga", 0.1674, 0.8293, 0.9983], ["Ga", 0.0007, 0.9992, 0.9993], ["Ga", 0.1607, 0.3312, 0.9967], ["Ga", 0.3334, 0.6684, 0.9996], ["Ga", 0.3284, 0.1575, 0.9989], ["Ga", 0.4997, 0.4964, 0.0076], ["Ga", 0.663, 0.8204, 0.998], ["Ga", 0.4984, 0.9941, 0.0002], ["Ga", 0.666, 0.3279, 0.0007], ["Ga", 0.8352, 0.6612, 0.0035], ["Ga", 0.8331, 0.1637, 0.0011], ["N", 0.1645, 0.6614, 0.0139], ["N", 0.332, 0.9953, 0.0146], ["N", 0.168, 0.1693, 0.0131], ["N", 0.3314, 0.498, 0.0125], ["N", 0.504, 0.831, 0.0142], ["N", 0.4955, 0.3268, 0.0142], ["N", 0.6668, 0.6619, 0.0162], ["N", 0.8287, 0.9904, 0.0126], ["N", 0.6642, 0.1607, 0.0146], ["N", 0.8303, 0.492, 0.0157], ["N", 0.003, 0.8329, 0.0137], ["N", 0.0013, 0.3313, 0.015], ["Ga", 0.166, 0.6662, 0.0569], ["Ga", 0.333, 0.999, 0.0572], ["Ga", 0.1672, 0.1679, 0.0565], ["Ga", 0.3305, 0.4995, 0.0574], ["Ga", 0.5012, 0.8336, 0.0571], ["Ga", 0.4993, 0.3304, 0.0581], ["Ga", 0.668, 0.6682, 0.0589], ["Ga", 0.8326, 0.9983, 0.0566], ["Ga", 0.6663, 0.1654, 0.0574], ["Ga", 0.8334, 0.4983, 0.0581], ["Ga", 0.002, 0.8345, 0.0571], ["Ga", 0.0007, 0.3336, 0.0573], ["N", 0.0, 0.5, 0.0716], ["N", 0.1667, 0.8333, 0.0716], ["N", 0.0, 0.0, 0.0716], ["N", 0.1667, 0.3333, 0.0716], ["N", 0.3333, 0.6667, 0.0716], ["N", 0.3333, 0.1667, 0.0716], ["N", 0.5, 0.5, 0.0716], ["N", 0.6667, 0.8333, 0.0716], ["N", 0.5, 0.0, 0.0716], ["N", 0.6667, 0.3333, 0.0716], ["N", 0.8333, 0.6667, 0.0716], ["N", 0.8333, 0.1667, 0.0716], ["Ga", 0.0, 0.5, 0.1148], ["Ga", 0.1667, 0.8333, 0.1148], ["Ga", 0.0, 0.0, 0.1148], ["Ga", 0.1667, 0.3333, 0.1148], ["Ga", 0.3333, 0.6667, 0.1148], ["Ga", 0.3333, 0.1667, 0.1148], ["Ga", 0.5, 0.5, 0.1148], ["Ga", 0.6667, 0.8333, 0.1148], ["Ga", 0.5, 0.0, 0.1148], ["Ga", 0.6667, 0.3333, 0.1148], ["Ga", 0.8333, 0.6667, 0.1148], ["Ga", 0.8333, 0.1667, 0.1148], ["N", 0.1667, 0.6667, 0.129], ["N", 0.3333, 1.0, 0.129], ["N", 0.1667, 0.1667, 0.129], ["N", 0.3333, 0.5, 0.129], ["N", 0.5, 0.8333, 0.129], ["N", 0.5, 0.3333, 0.129], ["N", 0.6667, 0.6667, 0.129], ["N", 0.8333, 1.0, 0.129], ["N", 0.6667, 0.1667, 0.129], ["N", 0.8333, 0.5, 0.129], ["N", 0.0, 0.8333, 0.129], ["N", 1.0, 0.3333, 0.129], ["Ga", 0.1667, 0.6667, 0.1722], ["Ga", 0.3333, 1.0, 0.1722], ["Ga", 0.1667, 0.1667, 0.1722], ["Ga", 0.3333, 0.5, 0.1722], ["Ga", 0.5, 0.8333, 0.1722], ["Ga", 0.5, 0.3333, 0.1722], ["Ga", 0.6667, 0.6667, 0.1722], ["Ga", 0.8333, 1.0, 0.1722], ["Ga", 0.6667, 0.1667, 0.1722], ["Ga", 0.8333, 0.5, 0.1722], ["Ga", 0.0, 0.8333, 0.1722], ["Ga", 1.0, 0.3333, 0.1722], ["N", 0.0, 0.5, 0.1864], ["N", 0.1667, 0.8333, 0.1864], ["N", 0.0, 0.0, 0.1864], ["N", 0.1667, 0.3333, 0.1864], ["N", 0.3333, 0.6667, 0.1864], ["N", 0.3333, 0.1667, 0.1864], ["N", 0.5, 0.5, 0.1864], ["N", 0.6667, 0.8333, 0.1864], ["N", 0.5, 0.0, 0.1864], ["N", 0.6667, 0.3333, 0.1864], ["N", 0.8333, 0.6667, 0.1864], ["N", 0.8333, 0.1667, 0.1864], ["Ga", 0.0, 0.5, 0.2296], ["Ga", 0.1667, 0.8333, 0.2296], ["Ga", 0.0, 0.0, 0.2296], ["Ga", 0.1667, 0.3333, 0.2296], ["Ga", 0.3333, 0.6667, 0.2296], ["Ga", 0.3333, 0.1667, 0.2296], ["Ga", 0.5, 0.5, 0.2296], ["Ga", 0.6667, 0.8333, 0.2296], ["Ga", 0.5, 0.0, 0.2296], ["Ga", 0.6667, 0.3333, 0.2296], ["Ga", 0.8333, 0.6667, 0.2296], ["Ga", 0.8333, 0.1667, 0.2296], ["N", 0.1667, 0.6667, 0.2438], ["N", 0.3333, 1.0, 0.2438], ["N", 0.1667, 0.1667, 0.2438], ["N", 0.3333, 0.5, 0.2438], ["N", 0.5, 0.8333, 0.2438], ["N", 0.5, 0.3333, 0.2438], ["N", 0.6667, 0.6667, 0.2438], ["N", 0.8333, 1.0, 0.2438], ["N", 0.6667, 0.1667, 0.2438], ["N", 0.8333, 0.5, 0.2438], ["N", 0.0, 0.8333, 0.2438], ["N", 1.0, 0.3333, 0.2438], ["H", 0.3333, 1.0, 0.2663], ["H", 0.1667, 0.1667, 0.2663], ["H", 0.3333, 0.5, 0.2663], ["H", 0.5, 0.8333, 0.2663], ["H", 0.6667, 0.6667, 0.2663], ["H", 0.6667, 0.1667, 0.2663], ["H", 0.8333, 0.5, 0.2663], ["H", 0.0, 0.8333, 0.2663], ["H", 1.0, 0.3333, 0.2663], ["Ti", 0.5494, 0.8743, 0.6773], ["O", 0.3174, 0.1043, 0.8575], ["Ti", 0.2394, 0.7332, 0.8741], ["O", 0.4022, 0.7451, 0.7964], ["Ti", 0.3672, 0.1494, 0.778], ["Be", 0.3397, 0.656, 0.6915], ["O", 0.9792, 0.6017, 0.7063], ["O", 0.446, 0.5183, 0.814], ["O", 0.488, 0.1422, 0.7525], ["O", 0.4362, 0.454, 0.66], ["O", 0.7207, 0.5187, 0.7119], ["O", 0.8665, 0.8139, 0.8781], ["O", 0.8886, 0.395, 0.81], ["Ti", 0.0821, 0.0164, 0.7336], ["O", 0.5366, 0.0324, 0.6584], ["O", 0.6719, 0.4698, 0.8102], ["Ti", 0.263, 0.4111, 0.9197], ["O", 0.007, 0.6718, 0.9161], ["O", 0.0434, 0.0881, 0.8953], ["Be", 0.2443, 0.0176, 0.6801], ["O", 0.9605, 0.4795, 0.96], ["Be", 0.4808, 0.6804, 0.9457], ["O", 0.2795, 0.4008, 0.8729], ["Be", 0.5684, 0.8373, 0.7949], ["O", 0.8938, 0.1462, 0.8017], ["Ti", 0.6206, 0.3606, 0.735], ["O", 0.4702, 0.2963, 0.7047], ["O", 0.9586, 0.4771, 0.6615], ["Ti", 0.8576, 0.5422, 0.9317], ["O", 0.5907, 0.8511, 0.8293], ["O", 0.8558, 0.1938, 0.9621], ["O", 0.4792, 0.9849, 0.9587], ["Ti", 0.1248, 0.4292, 0.8618], ["O", 0.9854, 0.2538, 0.8571], ["O", 0.8765, 0.6772, 0.7677], ["O", 0.7889, 0.7885, 0.8149], ["O", 0.6166, 0.6669, 0.8691], ["O", 0.5746, 0.1561, 0.9065], ["O", 0.815, 0.6403, 0.9642], ["O", 0.2226, 0.6029, 0.7617], ["O", 0.6306, 0.9858, 0.7109], ["O", 0.419, 0.2627, 0.8109], ["O", 0.0178, 0.355, 0.7657], ["Be", 0.329, 0.7567, 0.7669], ["Be", 0.7157, 0.6679, 0.9448], ["O", 0.5197, 0.3996, 0.8581], ["O", 0.9412, 0.8408, 0.7071], ["Be", 0.8974, 0.1344, 0.8351], ["O", 0.1056, 0.4208, 0.9046], ["O", 0.8591, 0.6795, 0.6588], ["Be", 0.9707, 0.6337, 0.8508], ["O", 0.6318, 0.7383, 0.959], ["Ti", 0.0443, 0.9398, 0.876], ["Ti", 0.1585, 0.0904, 0.9315], ["Ti", 0.3284, 0.3124, 0.6837], ["O", 0.2876, 0.7947, 0.9113], ["Be", 0.9774, 0.8423, 0.6721], ["Ti", 0.5, 0.1485, 0.9413], ["O", 0.1977, 0.8188, 0.9592], ["Ti", 0.1561, 0.4431, 0.7359], ["O", 0.1236, 0.8744, 0.7435], ["Be", 0.4228, 0.7807, 0.833], ["O", 0.8444, 0.1722, 0.9063], ["O", 0.1168, 0.8047, 0.8636], ["O", 0.8303, 0.0148, 0.858], ["O", 0.8093, 0.5649, 0.8623], ["Be", 0.0373, 0.4997, 0.6935], ["Be", 0.5148, 0.4201, 0.7978], ["Ti", 0.7285, 0.8318, 0.8481], ["Be", 0.7016, 0.1343, 0.7207], ["O", 0.3698, 0.0207, 0.7012], ["O", 0.9533, 0.0862, 0.7235], ["Be", 0.9239, 0.1291, 0.8846], ["O", 0.659, 0.8961, 0.7669], ["O", 0.1381, 0.8805, 0.662], ["Ti", 0.9894, 0.1248, 0.6813], ["Be", 0.8895, 0.33, 0.7459], ["O", 0.3706, 0.7264, 0.6604], ["Be", 0.3376, 0.8233, 0.9472], ["O", 0.064, 0.9509, 0.8316], ["O", 0.1959, 0.5582, 0.7016], ["O", 0.3562, 0.8687, 0.8457], ["O", 0.787, 0.4018, 0.7562], ["O", 0.148, 0.3585, 0.9562], ["Ti", 0.8409, 0.0504, 0.7653], ["Be", 0.6757, 0.4739, 0.845], ["Ti", 0.8164, 0.5167, 0.6783], ["O", 0.4761, 0.7396, 0.7092], ["Ti", 0.9498, 0.8251, 0.7989], ["O", 0.9741, 0.6758, 0.8159], ["O", 0.2795, 0.3742, 0.7174], ["Be", 0.7602, 0.6472, 0.8839], ["O", 0.9624, 0.9725, 0.6585], ["O", 0.8671, 0.1549, 0.6619], ["O", 0.8274, 0.3771, 0.9138], ["O", 0.627, 0.2983, 0.9611], ["O", 0.0296, 0.027, 0.9596], ["O", 0.2926, 0.268, 0.9202], ["Ti", 0.8392, 0.5056, 0.7934], ["Be", 0.4149, 0.2512, 0.8453], ["Ti", 0.9617, 0.7212, 0.7307], ["O", 0.6642, 0.3576, 0.6585], ["O", 0.4119, 0.8767, 0.7468], ["O", 0.495, 0.3826, 0.7615], ["O", 0.9608, 0.9625, 0.7704], ["O", 0.6677, 0.844, 0.6582], ["O", 0.1702, 0.0967, 0.6975], ["Be", 0.1449, 0.8042, 0.9261], ["O", 0.284, 0.9799, 0.7963], ["Be", 0.5387, 0.8634, 0.7337], ["O", 0.0725, 0.5673, 0.8613], ["Ti", 0.9524, 0.3265, 0.9356], ["Ti", 0.2889, 0.53, 0.7951], ["Be", 0.9841, 0.3333, 0.7992], ["Ti", 0.2462, 0.9528, 0.8357], ["Ti", 0.5162, 0.1755, 0.6815], ["O", 0.3421, 0.6417, 0.8544], ["O", 0.1472, 0.9412, 0.9114], ["O", 0.2391, 0.1651, 0.7547], ["O", 0.1508, 0.2771, 0.6621], ["Be", 0.409, 0.0014, 0.7333], ["O", 0.2754, 0.4102, 0.7685], ["O", 0.6649, 0.2413, 0.7082], ["Ti", 0.4462, 0.5236, 0.8555], ["O", 0.3241, 0.1251, 0.958], ["O", 0.1381, 0.4251, 0.8178], ["O", 0.7844, 0.1654, 0.7489], ["Be", 0.7348, 0.2205, 0.9044], ["O", 0.427, 0.5635, 0.9234], ["O", 0.3712, 0.7093, 0.9602], ["O", 0.9781, 0.3687, 0.7155], ["O", 0.724, 0.5971, 0.9161], ["Be", 0.3331, 0.3364, 0.7477], ["O", 0.3524, 0.1612, 0.6584]]}, "structure_after_r2scan": {"lattice_angstrom": [[9.567, 5.524, 0.0], [-9.567, 5.524, 0.0], [0.0, 0.0, 45.244]], "sites_fractional": [["Ga", 0.9983, 0.4997, 0.6217], ["Ga", 0.1642, 0.8404, 0.6234], ["Ga", 0.997, 0.9997, 0.6184], ["Ga", 0.1661, 0.3312, 0.6217], ["Ga", 0.3367, 0.6755, 0.6212], ["Ga", 0.3355, 0.1667, 0.618], ["Ga", 0.494, 0.497, 0.6211], ["Ga", 0.6692, 0.8356, 0.6181], ["Ga", 0.5053, 0.0054, 0.6181], ["Ga", 0.6685, 0.3385, 0.6182], ["Ga", 0.8348, 0.67, 0.6182], ["Ga", 0.8363, 0.1675, 0.6217], ["N", 0.1654, 0.6716, 0.6087], ["N", 0.3337, 0.9982, 0.6059], ["N", 0.1674, 0.1666, 0.6058], ["N", 0.3292, 0.503, 0.6072], ["N", 0.5023, 0.8371, 0.6048], ["N", 0.4999, 0.3355, 0.6049], ["N", 0.663, 0.6634, 0.6066], ["N", 0.8335, 0.0031, 0.6046], ["N", 0.6738, 0.1733, 0.6057], ["N", 0.836, 0.5038, 0.6052], ["N", 0.0003, 0.8356, 0.605], ["N", 0.0023, 0.3353, 0.6071], ["Ga", 0.1663, 0.6678, 0.5643], ["Ga", 0.3326, 0.9987, 0.5628], ["Ga", 0.1666, 0.167, 0.5627], ["Ga", 0.3322, 0.5004, 0.5636], ["Ga", 0.4999, 0.8335, 0.5623], ["Ga", 0.5001, 0.3341, 0.5623], ["Ga", 0.6657, 0.6656, 0.5629], ["Ga", 0.8334, 0.001, 0.5623], ["Ga", 0.6686, 0.1677, 0.5627], ["Ga", 0.8343, 0.5005, 0.5625], ["Ga", 0.0008, 0.8338, 0.5625], ["Ga", 0.0004, 0.3336, 0.5636], ["N", 0.0, 0.5, 0.5486], ["N", 0.1667, 0.8333, 0.5486], ["N", 0.0, 0.0, 0.5486], ["N", 0.1667, 0.3333, 0.5486], ["N", 0.3333, 0.6667, 0.5486], ["N", 0.3333, 0.1667, 0.5486], ["N", 0.5, 0.5, 0.5486], ["N", 0.6667, 0.8333, 0.5486], ["N", 0.5, 0.0, 0.5486], ["N", 0.6667, 0.3333, 0.5486], ["N", 0.8333, 0.6667, 0.5486], ["N", 0.8333, 0.1667, 0.5486], ["Ga", 0.0, 0.5, 0.5053], ["Ga", 0.1667, 0.8333, 0.5053], ["Ga", 0.0, 0.0, 0.5053], ["Ga", 0.1667, 0.3333, 0.5053], ["Ga", 0.3333, 0.6667, 0.5053], ["Ga", 0.3333, 0.1667, 0.5053], ["Ga", 0.5, 0.5, 0.5053], ["Ga", 0.6667, 0.8333, 0.5053], ["Ga", 0.5, 0.0, 0.5053], ["Ga", 0.6667, 0.3333, 0.5053], ["Ga", 0.8333, 0.6667, 0.5053], ["Ga", 0.8333, 0.1667, 0.5053], ["N", 0.1667, 0.6667, 0.4912], ["N", 0.3333, 1.0, 0.4912], ["N", 0.1667, 0.1667, 0.4912], ["N", 0.3333, 0.5, 0.4912], ["N", 0.5, 0.8333, 0.4912], ["N", 0.5, 0.3333, 0.4912], ["N", 0.6667, 0.6667, 0.4912], ["N", 0.8333, 1.0, 0.4912], ["N", 0.6667, 0.1667, 0.4912], ["N", 0.8333, 0.5, 0.4912], ["N", 0.0, 0.8333, 0.4912], ["N", 1.0, 0.3333, 0.4912], ["Ga", 0.1667, 0.6667, 0.4479], ["Ga", 0.3333, 1.0, 0.4479], ["Ga", 0.1667, 0.1667, 0.4479], ["Ga", 0.3333, 0.5, 0.4479], ["Ga", 0.5, 0.8333, 0.4479], ["Ga", 0.5, 0.3333, 0.4479], ["Ga", 0.6667, 0.6667, 0.4479], ["Ga", 0.8333, 1.0, 0.4479], ["Ga", 0.6667, 0.1667, 0.4479], ["Ga", 0.8333, 0.5, 0.4479], ["Ga", 0.0, 0.8333, 0.4479], ["Ga", 1.0, 0.3333, 0.4479], ["N", 0.0, 0.5, 0.4338], ["N", 0.1667, 0.8333, 0.4338], ["N", 0.0, 0.0, 0.4338], ["N", 0.1667, 0.3333, 0.4338], ["N", 0.3333, 0.6667, 0.4338], ["N", 0.3333, 0.1667, 0.4338], ["N", 0.5, 0.5, 0.4338], ["N", 0.6667, 0.8333, 0.4338], ["N", 0.5, 0.0, 0.4338], ["N", 0.6667, 0.3333, 0.4338], ["N", 0.8333, 0.6667, 0.4338], ["N", 0.8333, 0.1667, 0.4338], ["Ga", 0.0, 0.5, 0.3905], ["Ga", 0.1667, 0.8333, 0.3905], ["Ga", 0.0, 0.0, 0.3905], ["Ga", 0.1667, 0.3333, 0.3905], ["Ga", 0.3333, 0.6667, 0.3905], ["Ga", 0.3333, 0.1667, 0.3905], ["Ga", 0.5, 0.5, 0.3905], ["Ga", 0.6667, 0.8333, 0.3905], ["Ga", 0.5, 0.0, 0.3905], ["Ga", 0.6667, 0.3333, 0.3905], ["Ga", 0.8333, 0.6667, 0.3905], ["Ga", 0.8333, 0.1667, 0.3905], ["N", 0.1667, 0.6667, 0.3764], ["N", 0.3333, 1.0, 0.3764], ["N", 0.1667, 0.1667, 0.3764], ["N", 0.3333, 0.5, 0.3764], ["N", 0.5, 0.8333, 0.3764], ["N", 0.5, 0.3333, 0.3764], ["N", 0.6667, 0.6667, 0.3764], ["N", 0.8333, 1.0, 0.3764], ["N", 0.6667, 0.1667, 0.3764], ["N", 0.8333, 0.5, 0.3764], ["N", 0.0, 0.8333, 0.3764], ["N", 1.0, 0.3333, 0.3764], ["H", 0.3333, 1.0, 0.3538], ["H", 0.1667, 0.1667, 0.3538], ["H", 0.3333, 0.5, 0.3538], ["H", 0.5, 0.8333, 0.3538], ["H", 0.6667, 0.6667, 0.3538], ["H", 0.6667, 0.1667, 0.3538], ["H", 0.8333, 0.5, 0.3538], ["H", 0.0, 0.8333, 0.3538], ["H", 1.0, 0.3333, 0.3538], ["Ga", 0.9963, 0.4961, 0.9996], ["Ga", 0.1677, 0.8316, 0.9985], ["Ga", 0.0011, 0.0011, 0.9993], ["Ga", 0.1613, 0.3332, 0.9966], ["Ga", 0.3335, 0.6708, 0.9995], ["Ga", 0.3286, 0.1593, 0.999], ["Ga", 0.5004, 0.4985, 0.0073], ["Ga", 0.6628, 0.8221, 0.9981], ["Ga", 0.4992, 0.9969, 0.0001], ["Ga", 0.6661, 0.3296, 0.0006], ["Ga", 0.8355, 0.6631, 0.0036], ["Ga", 0.8337, 0.1657, 0.0006], ["N", 0.1646, 0.6632, 0.0138], ["N", 0.3327, 0.9973, 0.0147], ["N", 0.1683, 0.1711, 0.0132], ["N", 0.3319, 0.5001, 0.0124], ["N", 0.5041, 0.833, 0.0142], ["N", 0.4959, 0.3286, 0.0141], ["N", 0.6673, 0.664, 0.0163], ["N", 0.8291, 0.9927, 0.0125], ["N", 0.6652, 0.1629, 0.0145], ["N", 0.8307, 0.4938, 0.0156], ["N", 0.0033, 0.8348, 0.0138], ["N", 0.0016, 0.3332, 0.0147], ["Ga", 0.1659, 0.6663, 0.0568], ["Ga", 0.3331, 0.9993, 0.0572], ["Ga", 0.1673, 0.1681, 0.0565], ["Ga", 0.3304, 0.4997, 0.0572], ["Ga", 0.5012, 0.834, 0.057], ["Ga", 0.4993, 0.3307, 0.0579], ["Ga", 0.668, 0.6683, 0.0589], ["Ga", 0.8325, 0.9987, 0.0564], ["Ga", 0.6664, 0.1656, 0.0573], ["Ga", 0.8334, 0.4985, 0.0579], ["Ga", 0.0021, 0.8348, 0.0571], ["Ga", 0.0006, 0.3338, 0.0571], ["N", 0.0, 0.5, 0.0716], ["N", 0.1667, 0.8333, 0.0716], ["N", 0.0, 0.0, 0.0716], ["N", 0.1667, 0.3333, 0.0716], ["N", 0.3333, 0.6667, 0.0716], ["N", 0.3333, 0.1667, 0.0716], ["N", 0.5, 0.5, 0.0716], ["N", 0.6667, 0.8333, 0.0716], ["N", 0.5, 0.0, 0.0716], ["N", 0.6667, 0.3333, 0.0716], ["N", 0.8333, 0.6667, 0.0716], ["N", 0.8333, 0.1667, 0.0716], ["Ga", 0.0, 0.5, 0.1148], ["Ga", 0.1667, 0.8333, 0.1148], ["Ga", 0.0, 0.0, 0.1148], ["Ga", 0.1667, 0.3333, 0.1148], ["Ga", 0.3333, 0.6667, 0.1148], ["Ga", 0.3333, 0.1667, 0.1148], ["Ga", 0.5, 0.5, 0.1148], ["Ga", 0.6667, 0.8333, 0.1148], ["Ga", 0.5, 0.0, 0.1148], ["Ga", 0.6667, 0.3333, 0.1148], ["Ga", 0.8333, 0.6667, 0.1148], ["Ga", 0.8333, 0.1667, 0.1148], ["N", 0.1667, 0.6667, 0.129], ["N", 0.3333, 1.0, 0.129], ["N", 0.1667, 0.1667, 0.129], ["N", 0.3333, 0.5, 0.129], ["N", 0.5, 0.8333, 0.129], ["N", 0.5, 0.3333, 0.129], ["N", 0.6667, 0.6667, 0.129], ["N", 0.8333, 1.0, 0.129], ["N", 0.6667, 0.1667, 0.129], ["N", 0.8333, 0.5, 0.129], ["N", 0.0, 0.8333, 0.129], ["N", 1.0, 0.3333, 0.129], ["Ga", 0.1667, 0.6667, 0.1722], ["Ga", 0.3333, 1.0, 0.1722], ["Ga", 0.1667, 0.1667, 0.1722], ["Ga", 0.3333, 0.5, 0.1722], ["Ga", 0.5, 0.8333, 0.1722], ["Ga", 0.5, 0.3333, 0.1722], ["Ga", 0.6667, 0.6667, 0.1722], ["Ga", 0.8333, 1.0, 0.1722], ["Ga", 0.6667, 0.1667, 0.1722], ["Ga", 0.8333, 0.5, 0.1722], ["Ga", 0.0, 0.8333, 0.1722], ["Ga", 1.0, 0.3333, 0.1722], ["N", 0.0, 0.5, 0.1864], ["N", 0.1667, 0.8333, 0.1864], ["N", 0.0, 0.0, 0.1864], ["N", 0.1667, 0.3333, 0.1864], ["N", 0.3333, 0.6667, 0.1864], ["N", 0.3333, 0.1667, 0.1864], ["N", 0.5, 0.5, 0.1864], ["N", 0.6667, 0.8333, 0.1864], ["N", 0.5, 0.0, 0.1864], ["N", 0.6667, 0.3333, 0.1864], ["N", 0.8333, 0.6667, 0.1864], ["N", 0.8333, 0.1667, 0.1864], ["Ga", 0.0, 0.5, 0.2296], ["Ga", 0.1667, 0.8333, 0.2296], ["Ga", 0.0, 0.0, 0.2296], ["Ga", 0.1667, 0.3333, 0.2296], ["Ga", 0.3333, 0.6667, 0.2296], ["Ga", 0.3333, 0.1667, 0.2296], ["Ga", 0.5, 0.5, 0.2296], ["Ga", 0.6667, 0.8333, 0.2296], ["Ga", 0.5, 0.0, 0.2296], ["Ga", 0.6667, 0.3333, 0.2296], ["Ga", 0.8333, 0.6667, 0.2296], ["Ga", 0.8333, 0.1667, 0.2296], ["N", 0.1667, 0.6667, 0.2438], ["N", 0.3333, 1.0, 0.2438], ["N", 0.1667, 0.1667, 0.2438], ["N", 0.3333, 0.5, 0.2438], ["N", 0.5, 0.8333, 0.2438], ["N", 0.5, 0.3333, 0.2438], ["N", 0.6667, 0.6667, 0.2438], ["N", 0.8333, 1.0, 0.2438], ["N", 0.6667, 0.1667, 0.2438], ["N", 0.8333, 0.5, 0.2438], ["N", 0.0, 0.8333, 0.2438], ["N", 1.0, 0.3333, 0.2438], ["H", 0.3333, 1.0, 0.2663], ["H", 0.1667, 0.1667, 0.2663], ["H", 0.3333, 0.5, 0.2663], ["H", 0.5, 0.8333, 0.2663], ["H", 0.6667, 0.6667, 0.2663], ["H", 0.6667, 0.1667, 0.2663], ["H", 0.8333, 0.5, 0.2663], ["H", 0.0, 0.8333, 0.2663], ["H", 1.0, 0.3333, 0.2663], ["Ti", 0.5539, 0.8788, 0.6776], ["O", 0.3169, 0.1159, 0.8582], ["Ti", 0.2429, 0.7455, 0.8743], ["O", 0.4091, 0.7557, 0.7975], ["Ti", 0.3656, 0.1564, 0.7788], ["Be", 0.3428, 0.6629, 0.6917], ["O", 0.9818, 0.6039, 0.7069], ["O", 0.4488, 0.5285, 0.8144], ["O", 0.4852, 0.1487, 0.7531], ["O", 0.4402, 0.4553, 0.6601], ["O", 0.7183, 0.5166, 0.7115], ["O", 0.8664, 0.8209, 0.8795], ["O", 0.8886, 0.4006, 0.811], ["Ti", 0.0886, 0.0236, 0.7336], ["O", 0.5405, 0.0346, 0.6586], ["O", 0.6744, 0.4791, 0.8104], ["Ti", 0.2636, 0.4163, 0.9194], ["O", 0.0073, 0.6788, 0.9161], ["O", 0.0458, 0.0996, 0.8962], ["Be", 0.2495, 0.0214, 0.6802], ["O", 0.9614, 0.4839, 0.9597], ["Be", 0.4799, 0.686, 0.9454], ["O", 0.2792, 0.4088, 0.8727], ["Be", 0.5756, 0.8482, 0.7962], ["O", 0.9095, 0.16, 0.801], ["Ti", 0.6205, 0.3632, 0.7357], ["O", 0.4719, 0.297, 0.705], ["O", 0.9619, 0.4816, 0.6617], ["Ti", 0.8576, 0.5491, 0.9317], ["O", 0.5959, 0.8642, 0.8307], ["O", 0.854, 0.1966, 0.9615], ["O", 0.4782, 0.9894, 0.9588], ["Ti", 0.1263, 0.4394, 0.8621], ["O", 0.9898, 0.2636, 0.8568], ["O", 0.8927, 0.6865, 0.7678], ["O", 0.7878, 0.7919, 0.8152], ["O", 0.6198, 0.6745, 0.8693], ["O", 0.5735, 0.1589, 0.9065], ["O", 0.8141, 0.644, 0.9643], ["O", 0.236, 0.6159, 0.7612], ["O", 0.6429, 0.9905, 0.711], ["O", 0.4205, 0.273, 0.8113], ["O", 0.0224, 0.3766, 0.7662], ["Be", 0.34, 0.7687, 0.7675], ["Be", 0.7142, 0.6712, 0.9451], ["O", 0.5212, 0.4091, 0.8584], ["O", 0.9485, 0.8453, 0.7081], ["Be", 0.9105, 0.1445, 0.8342], ["O", 0.1048, 0.4259, 0.9049], ["O", 0.8614, 0.6828, 0.6594], ["Be", 0.9695, 0.6397, 0.8516], ["O", 0.6291, 0.7396, 0.9593], ["Ti", 0.043, 0.9496, 0.8765], ["Ti", 0.1591, 0.099, 0.9319], ["Ti", 0.3314, 0.3152, 0.6841], ["O", 0.2892, 0.806, 0.9116], ["Be", 0.9815, 0.8465, 0.6727], ["Ti", 0.4988, 0.1523, 0.9412], ["O", 0.197, 0.8243, 0.9593], ["Ti", 0.1602, 0.4503, 0.7359], ["O", 0.1436, 0.8887, 0.7428], ["Be", 0.4275, 0.7921, 0.8339], ["O", 0.8442, 0.1798, 0.9052], ["O", 0.1198, 0.8176, 0.8642], ["O", 0.8464, 0.0243, 0.8569], ["O", 0.8095, 0.5732, 0.8627], ["Be", 0.0394, 0.5024, 0.6936], ["Be", 0.5176, 0.429, 0.7979], ["Ti", 0.7329, 0.84, 0.8485], ["Be", 0.71, 0.1387, 0.7211], ["O", 0.374, 0.0231, 0.7013], ["O", 0.9598, 0.0922, 0.7238], ["Be", 0.9278, 0.1396, 0.884], ["O", 0.6674, 0.9043, 0.7684], ["O", 0.1412, 0.8838, 0.6623], ["Ti", 0.9925, 0.13, 0.6814], ["Be", 0.8933, 0.3382, 0.7461], ["O", 0.3754, 0.7304, 0.6603], ["Be", 0.3372, 0.8294, 0.9474], ["O", 0.062, 0.9571, 0.8321], ["O", 0.1987, 0.5628, 0.7015], ["O", 0.3589, 0.88, 0.8459], ["O", 0.7868, 0.4064, 0.7566], ["O", 0.1484, 0.3598, 0.9561], ["Ti", 0.8483, 0.0564, 0.7654], ["Be", 0.6766, 0.4828, 0.8451], ["Ti", 0.8188, 0.5198, 0.679], ["O", 0.4774, 0.746, 0.7097], ["Ti", 0.952, 0.8311, 0.8], ["O", 0.9748, 0.6816, 0.817], ["O", 0.2832, 0.3798, 0.7177], ["Be", 0.759, 0.6541, 0.8844], ["O", 0.9666, 0.9766, 0.659], ["O", 0.8697, 0.1577, 0.6618], ["O", 0.8253, 0.3827, 0.9141], ["O", 0.6275, 0.3007, 0.961], ["O", 0.0289, 0.0303, 0.9598], ["O", 0.2976, 0.2759, 0.9201], ["Ti", 0.8419, 0.5119, 0.7939], ["Be", 0.4153, 0.262, 0.8455], ["Ti", 0.9811, 0.7329, 0.7315], ["O", 0.6676, 0.3587, 0.6589], ["O", 0.423, 0.8891, 0.7475], ["O", 0.4968, 0.3925, 0.7616], ["O", 0.9647, 0.9641, 0.7703], ["O", 0.6707, 0.8468, 0.6583], ["O", 0.1765, 0.1022, 0.6977], ["Be", 0.1443, 0.8115, 0.9264], ["O", 0.2786, 0.9865, 0.7968], ["Be", 0.5444, 0.8712, 0.7334], ["O", 0.0757, 0.5795, 0.862], ["Ti", 0.9514, 0.3309, 0.9353], ["Ti", 0.2931, 0.5402, 0.7949], ["Be", 0.9892, 0.3458, 0.7994], ["Ti", 0.2475, 0.9633, 0.8366], ["Ti", 0.521, 0.1786, 0.6819], ["O", 0.3469, 0.6546, 0.8556], ["O", 0.1457, 0.949, 0.9118], ["O", 0.2405, 0.1738, 0.7552], ["O", 0.1543, 0.2803, 0.6621], ["Be", 0.407, 0.0069, 0.7341], ["O", 0.2734, 0.4137, 0.7691], ["O", 0.6654, 0.241, 0.7092], ["Ti", 0.4478, 0.5336, 0.8559], ["O", 0.3236, 0.1306, 0.9582], ["O", 0.1428, 0.4407, 0.8181], ["O", 0.7925, 0.173, 0.7494], ["Be", 0.7339, 0.2271, 0.9042], ["O", 0.4263, 0.5714, 0.9225], ["O", 0.3701, 0.7142, 0.9601], ["O", 0.9812, 0.3709, 0.7153], ["O", 0.7218, 0.6006, 0.9165], ["Be", 0.3357, 0.345, 0.7484], ["O", 0.356, 0.1631, 0.6586]]}, "definitions": "The barrier for holes is the channel's valence edge less the insulator's, and that for electrons is the insulator's conduction edge less the channel's. By our own rule, the glass's valence edge passes over one filled level for every 20 anions, which in oxides usually puts it 0.2 to 0.7 eV under the highest, and with nitrogen can put it further. Its conduction edge passes over up to as many empty levels that are spread over fewer than ten atoms.", "run_times": ["r²SCAN and HSE06 on the channel's crystal (4 atoms): 11 s on 16 vCPUs (Intel Xeon).", "melt, quench and vibrations of the glass with PET-MAD, 6 runs (120 atoms): 2,001 to 2,997 s each on 4 vCPUs (AMD EPYC, Intel Xeon).", "r²SCAN relaxation of the glass in the DFT code, 6 runs (120 atoms): 255 to 1,014 s each on 16 vCPUs (AMD EPYC, Intel Xeon).", "levels of the glass in the DFT code, once with HSE06 and twice with dielectric-dependent PBE0, 6 runs (120 atoms): 254 to 688 s each on 16 vCPUs (AMD EPYC, Intel Xeon).", "melt and quench of the insulator on the channel with PET-MAD, 10 runs (302 atoms): 736 to 1,907 s each on 16 vCPUs (AMD EPYC, Intel Xeon).", "r²SCAN relaxation of the stack in the DFT code, 10 runs (392 atoms): 367 to 690 s each on 16 vCPUs (AMD EPYC, Intel Xeon)."]}